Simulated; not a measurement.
{"formula": "MgAl2Se4", "space_group": "R-3m", "property": "point defect", "of": {"defect": "interstitial Se"}, "method": {"name": "HSE06 supercell at one k-point, with the atoms held where r²SCAN+rVV10 left them after a search in PBEsol, and corrected for its size", "program": "VASP 6.6.1, with our DFT code for the band gap and the permittivities, and pydefect 0.10.1 for the correction", "known_error": "This sort of defect wasn't checked systematically, but donors' levels deeper than 0.1 eV were 0.3 eV from measured ones on average, and anion vacancies' 0.5 eV; it binds localised holes less deeply than our study in r²SCAN, by up to 2 eV in the widest gaps."}, "notes": ["Charges from 0 to −2 were calculated, in a supercell of 49 atoms whose images lie 10.3 Å apart. There, at one mean-value k-point, away from Γ, VASP relaxed nine defect structures with PBEsol, and then, with r²SCAN+rVV10, the best at each charge that the defect held. A relaxation stops, often at its first step in the second functional, once it is predicted to gain under 4 meV more in the first or 8 meV in the second, and that gain is counted. One that runs out of steps may have up to 50 meV left. The size correction (after Kumagai and Oba) uses a static permittivity of 6.4 to 9.0 by axis.", "Only its likeliest places were calculated, so a lower one may have been missed. Only the nearest neighbours are listed, so longer bonds may be left out.", "The remaining notes are on the crystal's structure and ground state.", "The gap in r²SCAN+rVV10 is typically 20 to 30% too narrow, by our tests."], "caution": "The crystal's structure or ground state is in some doubt; see the notes after the results.", "structure": {"cell": {"a": 3.875, "c": 38.693}, "sites": [["Mg", "3a", 0, 0, 0], ["Al", "6c", 0, 0, 0.2372], ["Se", "6c", 0, 0, 0.1234], ["Se", "6c", 0, 0, 0.2962]], "relaxed_in": "r²SCAN+rVV10", "starting_structure": "a calculated one from the Materials Project"}, "values": {"host_band_gap_eV": 2.08, "stable_charges": [0, -2], "further_charges_may_be_stable": true, "transition_levels": [{"charges": "0/-2", "above_valence_band_eV": 1.56, "below_conduction_band_eV": 0.52}]}, "ground_state": {"method": "r²SCAN+rVV10", "program": "our DFT code", "energy_above_hull_meV_per_atom": 23, "magnetic_order": "none"}, "notes_on_the_results": {"notes": ["VASP then ran HSE06 on four of the defect's structures and on the perfect cell, with the atoms held. Those are the states that were stable in r²SCAN or might become so, and the hybrid hasn't tested any other charge. The valence-band top is the perfect cell's highest level, moved by r²SCAN's step from its k-point to the true top, and the gap of 2.1 eV is HSE06's by our DFT code.", "As the Fermi level rises through the gap, the defect's charge goes from 0 to −2. (0/−2) lies 1.56 eV above the valence-band top and 0.52 eV below the conduction-band bottom. It takes more than one electron at once (negative U), and there the charge −1 lies 0.28 eV higher. No positive state was found to be stable in the gap.", "Counting from the valence-band top, the study from r²SCAN+rVV10's energies, in the same gap, has (0/−1) at 1.52 eV; (−1/−2) at 1.54 eV. That study's energy at a charge of −1 isn't plain r²SCAN's, whose self-interaction tends to spread a carrier. The trapped hole's energy is taken from its orbital, as calculated in the same structure without that carrier.", "At a charge of −2, it has 3 Al at 2.44 to 2.47 Å and 3 Se at 2.93 Å. At a charge of 0, it has 1 Se at 2.34 Å and 2 Al at 2.36 to 2.59 Å, and one Se atom has moved 1.3 Å away from it.", "With self-interaction taken out, the study in r²SCAN traps a hole 1.54 eV from the valence-band top, at a charge of −1. Methods can differ by half an eV or more on such a carrier, even on one structure.", "No run was made at a positive charge, since the search stops where PBEsol shows no level of the defect's own for more holes, so such a state isn't ruled out.", "The remaining notes are on the crystal's structure and ground state.", "The crystal lies 23 meV per atom above another structure of this formula, one built by analogy with a form of ZnAl₂Se₄, in space group I-4."]}, "run_times": {"this_property": ["Our DFT code, r²SCAN single point, 2 runs (7 atoms): 10 s (256 k-points) and 11 s (64 k-points) on 4 vCPUs.", "Our DFT code, r²SCAN single point with band energies, 3 runs (7 atoms): from 6 s (128 k-points, bands at 4 k-points) to 9 s (64 k-points, bands at 59 k-points) on 4 vCPUs, summing to 23 s.", "Our DFT code, HSE06 single point with band energies (7 atoms, 64 k-points, bands at 2 k-points): 21 s on 16 vCPUs (AMD EPYC).", "Our DFT code, r²SCAN DFPT Γ-point phonons, permittivity and Born charges with their ground state (7 atoms, 98 k-points, 392-point k-mesh for the density and further k-points of its own for the field's response): 3.4 min on 4 vCPUs (Intel Xeon Platinum 8259CL).", "pydefect, finite-size charge corrections, 17 runs: 2 to 4 s each on 4 vCPUs, summing to 47 s.", "Its runs, timed or not, include those on the perfect crystal, and the semilocal search for the defect's structures."]}}